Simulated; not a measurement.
{"formula": "C4H6Ag2Mo4N6O13", "space_group": "P-1", "property": "band gap under pressure", "method": {"name": "r²SCAN+rVV10, from cells of slightly less and more volume with the shape and atoms relaxed, at 0 K", "program": "dft", "known_error": "In our tests of r²SCAN on nine mostly stiff crystals without moments, the gap's dE/d ln V was on average 1.0 eV from the measured one and its dE/dP 7 meV per GPa, though a soft crystal's error per GPa can be many times that."}, "notes": ["Its molecules, chains or layers are only weakly bound to one another, so the modulus, and any slope per GPa, is rough.", "The remaining notes are on the crystal's structure and ground state.", "r²SCAN+rVV10 puts Cu's and Ag's filled d levels too high, so such a compound's gap is typically 0.8 to 1.5 eV too narrow, and can close."], "values": {"gap_slope_with_pressure_meV_per_GPa": -130, "gap_slope_with_log_volume_eV": 4.2, "least_direct_gap_slope_with_log_volume_eV": 4.15, "hydrostatic_bulk_modulus_GPa": 32.3}, "structure": {"cell": {"a": 7.753, "b": 9.885, "c": 11.444, "alpha": 106.45, "beta": 101.5, "gamma": 101.08}, "sites": [["Ag", "2i", 0.21, 0.0364, 0.4816], ["Ag", "2i", 0.2791, 0.9854, 0.0274], ["Mo", "2i", 0.0217, 0.3775, 0.7382], ["Mo", "2i", 0.2084, 0.3609, 0.0794], ["Mo", "2i", 0.3786, 0.6222, 0.98], ["Mo", "2i", 0.4247, 0.4335, 0.6843], ["C", "2i", 0.0266, 0.2399, 0.3563], ["C", "2i", 0.0662, 0.9834, 0.7625], ["C", "2i", 0.3767, 0.8213, 0.5951], ["C", "2i", 0.5013, 0.041, 0.7174], ["O", "2i", 0.0527, 0.5743, 0.391], ["O", "2i", 0.0785, 0.4749, 0.1535], ["O", "2i", 0.0791, 0.1857, 0.0363], ["O", "2i", 0.1279, 0.7836, 0.2827], ["O", "2i", 0.1806, 0.413, 0.9327], ["O", "2i", 0.2147, 0.2991, 0.691], ["O", "2i", 0.254, 0.7319, 0.0441], ["O", "2i", 0.2753, 0.574, 0.806], ["O", "2i", 0.3372, 0.4849, 0.56], ["O", "2i", 0.3734, 0.3847, 0.2351], ["O", "2i", 0.4086, 0.257, 0.0028], ["O", "2i", 0.4582, 0.5428, 0.1105], ["O", "2i", 0.4635, 0.6932, 0.3704], ["N", "2i", 0.0516, 0.1078, 0.3487], ["N", "2i", 0.1001, 0.7729, 0.7458], ["N", "2i", 0.1618, 0.9145, 0.8224], ["N", "2i", 0.3753, 0.9596, 0.6067], ["N", "2i", 0.4217, 0.04, 0.2259], ["N", "2i", 0.5026, 0.1789, 0.3053], ["H", "2i", 0.0807, 0.0992, 0.7988], ["H", "2i", 0.0962, 0.3426, 0.4312], ["H", "2i", 0.1589, 0.694, 0.7671], ["H", "2i", 0.2939, 0.7236, 0.519], ["H", "2i", 0.4597, 0.2646, 0.2842], ["H", "2i", 0.4618, 0.8416, 0.2465]], "relaxed_in": "r²SCAN+rVV10", "starting_structure": "a measured one from the Crystallography Open Database"}, "ground_state": {"method": "r²SCAN+rVV10", "program": "dft", "energy_above_hull_meV_per_atom": 154, "band_gap_eV": 1.71, "magnetic_order": "none"}, "notes_on_the_results": {"notes": ["With 2% less and more volume (steps of 0.02 in ln V), and the shape and atoms relaxed, the pressure changes by +0.71 and −0.58 GPa, which is a bulk modulus of 32.3 GPa. Each 1% of volume changes a by 0.30%, b by 0.29% and c by 0.44%, and the angles too.", "The r²SCAN+rVV10 gap changes by −84 meV when squeezed and by +84 meV when stretched, so dE/d ln V is 4.20 eV and dE/dP is −130.3 meV per GPa.", "The least direct gap changes by −84 meV when squeezed and by +82 meV when stretched, so its dE/d ln V is 4.15 eV and its dE/dP is −128.8 meV per GPa."]}, "run_times": {"this_property": ["r²SCAN+rVV10 relaxation in a fixed cell, 11 runs (70 atoms, 60 k-points): from 50 s (1 step) to 5.9 min (7 steps) on 16 vCPUs (Intel Xeon), summing to 41 min.", "r²SCAN+rVV10 single point with band energies, 3 runs (70 atoms, 12 k-points, bands at 65 k-points): 41 to 58 s each on 16 vCPUs (Intel Xeon), summing to 2.6 min.", "Together these used 12 vCPU-hours."]}}